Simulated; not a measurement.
{"formula": "La3Sn7", "space_group": "Cmmm", "property": "plasma frequency and Fermi velocity", "method": {"name": "r²SCAN", "program": "The DFT code and BoltzTraP2 26.3.1", "known_error": "In our tests on 28 metals, its plasma frequencies missed the measured ones by 13% in the median and were mostly too high, most of all in the magnets Fe and FeSn, at 1.7 and 2.6 times the measured."}, "notes": ["BoltzTraP2 interpolated the bands from 2313 irreducible k-points. The sums over the Fermi surface are at 300 K, without spin–orbit coupling. The plasma frequency is Drude's, unscreened. All electrons are taken to have one mean free path λ, which isn't calculated. Correlations that make electrons heavier are left out."], "values": {"plasma_frequency_eV": 3.43, "rms_fermi_velocity_1e5_m_per_s": 5.4, "resistivity_times_mean_free_path_1e-16_ohm_m2": 25.2, "lowest_plasma_frequency_eV": 2.82, "highest_plasma_frequency_eV": 3.92, "resistivity_times_mean_free_path_along_best_axis_1e-16_ohm_m2": 21.0, "resistivity_times_mean_free_path_along_worst_axis_1e-16_ohm_m2": 31.5}, "structure": {"cell": {"a": 4.581, "b": 26.848, "c": 4.693}, "sites": [["La", "2a", 0, 0, 0], ["La", "4i", 0, 0.1831, 0], ["Sn", "2c", 0.5, 0, 0.5], ["Sn", "4i", 0, 0.4072, 0], ["Sn", "4j", 0, 0.0939, 0.5], ["Sn", "4j", 0, 0.2858, 0.5]], "relaxed_in": "r²SCAN", "starting_structure": "a measured one from the Crystallography Open Database"}, "ground_state": {"method": "r²SCAN", "program": "dft", "energy_above_hull_meV_per_atom": 1, "magnetic_order": "none"}, "notes_on_the_results": {"notes": ["The plasma frequency is 3.92 eV along a, 3.45 along c and 2.82 along b, with a root mean square of 3.43.", "The resistivity times λ is 21.0 × 10⁻¹⁶ Ω m² along a, 25.2 along c and 31.5 along b, with a harmonic mean of 25.2."]}, "run_times": {"this_property": ["r²SCAN single point with band energies, 10 runs (10 atoms, 243 k-points): from 8 s (bands at 60 k-points) to 97 s (bands at 1,156 k-points) on 16 vCPUs, summing to 6.3 min.", "BoltzTraP2, band interpolation and Boltzmann transport, 5 runs (10 atoms): from 3 s (8 bands, 60 irreducible k-points) to 38 s (8 bands, 2,313 irreducible k-points) on 4 vCPUs (AMD EPYC), summing to 60 s.", "Together these used 1.7 vCPU-hours."]}}